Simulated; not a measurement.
{"step": "CH2NH2* → CH2* + NH2*", "face": "Ir(111)", "about": "Part of a network of reactions for the thermal atomic layer deposition of Ir on itself. The slab was cut from the crystal at rev-vdW-DF2's lattice (a = 3.859 Å), and is 11.1 Å thick, with its lowest 67% of atoms held. In rev-vdW-DF2's tests of this slab with Cl, CO and an adatom, a finer k-mesh than the energies' moved an energy of adsorption by up to 0.02 eV (1.0%), a wider cell (where the site was the same) by 0.05 eV (2.3%), and more held layers by 0.06 eV (2.9%), where the percentages are of those energies' mean size.", "method": "Plane-wave PAW DFT in our DFT code. rev-vdW-DF2 made the structures and vibrations, from starts that learned potentials proposed, and r²SCAN+rVV10, optB88-vdW and RPBE are single points on those structures. optB88-vdW is close kin to rev-vdW-DF2, so their agreement shows little, and RPBE has no dispersion, so it binds large fragments too weakly. A star marks what is adsorbed. Each fragment is alone in its cell on a clean face, where a film that grows is crowded and rough. Energies are electronic, with no zero-point energy unless they say so. The slab is Ir96, with its lowest 64 atoms held, in a cell of 1.03 nm² by 27.5 Å, with a dipole correction. Its k-mesh is 2×2 shifted for structures and 3×3 shifted for energies, which are extrapolated from a Gaussian smearing of 0.2 eV. Each energy had a search for lower electronic states. rev-vdW-DF2's also tested for a magnet, and the other methods have spin only where it found one. Wavenumbers are with the slab held still, so by the reduced mass the stretch of a bond to one of its atoms is too low, by up to about half where that atom is much the lighter. Reactants and products are each at their lowest found, and apart, from runs that aren't among those timed here. Atoms count as bonded within 1.22 times the sum of their covalent radii plus 0.1 Å, and hollows of different stacking aren't told apart.", "search": "The learned potential PET-MAD began 54 scans and 120 guesses with the bonds half made, and refined the lowest, which it also tried at 72 other places. Another learned potential climbed from 32 copies of the lowest tops. DFT tried 3 of the lowest paths, and a lower one may exist. Moves between sites and conformers are taken to be faster than the step. One calculator jumped between all these structures, which is the likely cause of any warning on its trajectory's energy. This is a second and harder search, whose top is given in place of the first one's.", "known_errors": ["Against 15 barriers of small molecules on Ru, Rh, Ir and NiAl, derived from measurements (three are those of functionals that match molecular beams, one of them RPBE), the mean absolute error was 0.41 eV (46% of the mean size) in rev-vdW-DF2, 0.50 (55%) in r²SCAN+rVV10, 0.35 (39%) in optB88-vdW and 0.16 (18%) in RPBE. On average rev-vdW-DF2 put the 7 from the gas 0.56 eV (77%) too low, the 5 splittings on the surface 0.29 eV (31%) too low and the 3 recombinations 0.28 eV (22%) too high. In rev-vdW-DF2, 29 differences between them of over 0.2 eV (0.87 on average) were 58% off, and 86% had the right sign. So rev-vdW-DF2 missed our pass mark (0.2 eV and 25%, with differences under 50% off and 85% right in sign). RPBE met it. Trends between faces are barely tested. No measured case had a halogen, a precursor or a large ligand, or was on Mo or a silicide.", "A random 162 steps were searched again on PET-MAD alone, about three times as hard and from another seed. In rev-vdW-DF2 its top was over 0.1 eV lower (about 14% of a typical barrier) in 24, and that much higher in 11. Only 10 of the lower ones were converged saddles that lead to the products, and those were at most 0.5 eV lower.", "As a test of the program alone, VASP made r²SCAN+rVV10 single points on the same structures for 1099 steps of smaller fragments without spin. Its barriers differed from our DFT code's by a mean 0.004 eV (0.6% of their mean size), and by at most 0.03."], "outcome": "The top is a saddle that was converged on DFT's forces, with a negative curvature along its mode. DFT relaxations from its two sides gave the structures before and after it. Those could stop at 0.05 eV/Å, so either may be a shelf and no true minimum.", "top_above_the_reactants_eV": {"rev-vdW-DF2": 1.54, "r²SCAN+rVV10": 1.59, "optB88-vdW": 1.47, "RPBE": 1.45, "range": "0.14 eV, 9% of their mean size (0.12 eV without RPBE)"}, "reaction_energy_eV": {"rev-vdW-DF2": 0.31, "r²SCAN+rVV10": 0.26, "optB88-vdW": 0.34, "RPBE": 0.38, "range": "0.12 eV, 37% of their mean size (0.08 eV without RPBE)", "signs": "agree"}, "rates": {"about": "By transition-state theory, at kT/h over the highest in free energy of the top and the two sides, with no tunnelling, diffusion or count of equivalent paths. Where two fragments meet, a constant is per site, and is to be multiplied by both coverages. The adsorbate's atoms vibrate harmonically on a rigid slab, with imaginary modes and those under 50 cm⁻¹ raised to that, which understates the entropy of what is loosely bound.", "°C": [200, 300, 400], "forward": {"rev-vdW-DF2_zero_point_change_to_the_top_eV": -0.2, "rev-vdW-DF2_prefactor_over_the_top_at_300_°C_per_s": "1.5e+14", "log10_rate_constant_per_s": {"rev-vdW-DF2": [-0.2, 2.5, 4.4], "r²SCAN+rVV10": [-0.7, 2.0, 4.0], "optB88-vdW": [0.5, 3.0, 4.8], "RPBE": [0.7, 3.2, 5.0], "range": [1.4, 1.2, 1.0], "range_without_RPBE": [1.2, 1.0, 0.8]}}, "backward": {"rev-vdW-DF2_zero_point_change_to_the_top_eV": -0.09, "rev-vdW-DF2_prefactor_over_the_top_at_300_°C_per_s": "1.3e+14", "log10_rate_constant_per_s": {"rev-vdW-DF2": [1.9, 4.1, 5.7], "r²SCAN+rVV10": [0.8, 3.2, 5.0], "optB88-vdW": [2.9, 5.0, 6.4], "RPBE": [3.5, 5.4, 6.8], "range": [2.7, 2.2, 1.8], "range_without_RPBE": [2.1, 1.8, 1.4]}}}, "in_rev-vdW-DF2": {"apart": {"CH2NH2*": "C to 1 Ir; N to 1 Ir", "CH2*": "C to 2 Ir", "NH2*": "N to 2 Ir"}, "along_the_path": {"before": {"eV_against_the_top_on_the_structures_mesh": -1.5, "parting_C1–N4_Å": 1.5, "bonded": "C to 1 Ir; N to 1 Ir"}, "top": {"eV_against_the_top_on_the_structures_mesh": 0.0, "parting_C1–N4_Å": 3.0, "bonded": "C to 1 Ir; N to 1 Ir"}, "after": {"eV_against_the_top_on_the_structures_mesh": -0.64, "parting_C1–N4_Å": 3.68, "bonded": "C to 2 Ir; N to 1 Ir"}}, "at_the_top": {"bonds_to_the_slab_Å": {"C1–Ir(s)": [1.88], "N4–Ir(s)": [1.96]}, "own_bonds_Å": {"C1–H2": 1.1, "C1–H3": 1.1, "N4–H5": 1.02, "N4–H6": 1.02}, "bader_charge_e": -0.24, "bader_charges_e": {"C1": -0.15, "H2": 0.06, "H3": 0.06, "N4": -0.95, "H5": 0.38, "H6": 0.37}, "work_function_eV": {"clean": 5.75, "with_it": 4.91}, "d_band_centre_of_the_bonded_atoms_when_clean_eV": -2.13, "largest_move_of_a_slab_atom_Å": 0.22, "wavenumbers_cm-1": "81i 104 118 136 174 234 354 574 709 767 791 906 1357 1473 2952 3049 3369 3491", "structure_Å": "C1 0.00 0.00 2.09; H2 -0.42 -0.82 2.70; H3 0.47 0.81 2.67; N4 -1.60 2.54 2.07; H5 -1.29 3.38 2.56; H6 -2.36 2.05 2.56; Ir(s) -0.08 0.02 0.22; Ir(s) -1.48 2.43 0.12"}}, "run_times": ["a search for a fragment's poses with the learned potential PET-MAD (102 atoms): 413 s on 16 vCPUs (Intel Xeon 6975P-C).", "a search for a step's saddles with the learned potential PET-MAD (102 atoms): 3,293 s on 16 vCPUs (Intel Xeon 6975P-C).", "rev-vdW-DF2 search for a saddle and its ends in our DFT code, with the learned potential PET-MAD choosing the steps, 2 runs (102 atoms): 522 to 6,480 s each on 16 vCPUs (Intel Xeon 6975P-C).", "rev-vdW-DF2 relaxation of a slab in our DFT code (96 atoms): 58 s on 16 vCPUs (AMD EPYC).", "rev-vdW-DF2 single point on a slab in our DFT code, with a search for lower electronic states, 3 runs (96 to 102 atoms): 30 to 1,011 s each on 16 vCPUs (AMD EPYC, Intel Xeon 6975P-C).", "r²SCAN+rVV10 single point on a slab in our DFT code, with a search for lower electronic states, 2 runs (96 to 102 atoms): 206 to 472 s each on 16 vCPUs (AMD EPYC, AMD EPYC 9755).", "optB88-vdW single point on a slab in our DFT code, with a search for lower electronic states, 2 runs (96 to 102 atoms): 52 to 183 s each on 16 vCPUs (AMD EPYC, AMD EPYC 9755).", "RPBE single point on a slab in our DFT code, with a search for lower electronic states, 2 runs (96 to 102 atoms): 39 to 100 s each on 16 vCPUs (AMD EPYC, AMD EPYC 9755).", "searches for saddles and their ends with a learned potential, and not DFT (102 atoms): 37 s on one shared H100.", "rev-vdW-DF2 force constants of an adsorbate by finite differences in our DFT code (102 atoms): 1,700 s on 16 vCPUs (AMD EPYC 9755)."]}